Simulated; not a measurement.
{"formula": "Ti6PdC4", "space_group": "Cmcm", "property": "Bader charges", "method": {"name": "r²SCAN, with Bader's analysis of the density", "program": "our DFT code", "known_error": "In our tests on over 100 crystals, our DFT code's and VASP's mean charges of an element differed by 0.01 e in the median, and by about 0.3 e at most, in perchlorates, where our DFT code's match a calculation with all the electrons."}, "notes": ["Sites are numbered by element in the order of the structure's list, and are given only where an element's atoms differ by 0.05 e or more.", "A Bader charge is not an oxidation state: in a salt it's usually smaller, and in an alloy it also counts how the atoms share the space.", "Our own script averages the atoms' charges, and gives any maximum of the density on a bond between two like atoms of a non-metal or metalloid to those atoms.", "Electrons between the atoms, as in an electride, count as an atom's unless the density has a maximum there."], "values": {"mean_charges_e": {"Ti": 1.6, "Pd": -1.79, "C": -1.95}, "charges_of_unlike_sites_e": {"Ti1": 1.74, "Ti2": 1.27, "Ti3": 1.72, "Ti4": 1.56, "C1": -1.98, "C2": -1.91}, "mean_basin_volumes_Å3": {"Ti": 9.2, "Pd": 23.6, "C": 13.3}}, "structure": {"cell": {"a": 3.097, "b": 10.343, "c": 16.453}, "sites": [["Ti", "4a", 0, 0, 0], ["Ti", "4c", 0, 0.1478, 0.25], ["Ti", "8f", 0, 0.2756, 0.5765], ["Ti", "8f", 0, 0.4625, 0.1479], ["Pd", "4c", 0, 0.837, 0.25], ["C", "8f", 0, 0.091, 0.1216], ["C", "8f", 0, 0.3612, 0.0394]], "relaxed_in": "r²SCAN", "starting_structure": "a calculated one from the Alexandria database"}, "ground_state": {"method": "r²SCAN", "program": "our DFT code", "energy_above_hull_meV_per_atom": 24, "magnetic_order": "none"}, "run_times": {"this_property": ["Our DFT code, r²SCAN single point with Bader charges (22 atoms, 441 k-points): 24 s on 16 vCPUs (AMD EPYC)."]}}